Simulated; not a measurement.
{"material": "amorphous SiO₂/largely crystalline HfO₂ with an oxide layer of 50% Gd and 50% Y", "family": "dipole layers between amorphous silica and largely crystalline hafnia", "design": {"dopant": "Y", "codopant": "Gd", "share": 50}, "added_cations_1e14_per_cm2": {"Gd": 3.63, "Y": 3.63}, "method": "Learned potentials made this structure. NEP89 quenched the two films, and PET-MAD relaxed them, and then, with every mass set to 25 u, melted the middle of the stack at 5000 K, held it at 3200 K for 4.5 ps, cooled it to 1400 K in 9 ps and then to 100 K, and relaxed it. r²SCAN in VASP at 420 eV (PAW, Γ point, dipole correction) then relaxed it for up to 12 steps, towards 0.12 eV/Å. Atoms tagged 0 stayed where the potentials put them, and those tagged 2 moved as one body. A threshold shift is the vacuum step of a blank, which is the same stack with a layer of HfO₂, less this stack's. The learned potential is poor for open 4f shells, so it melted Y in place of Gd, and only the DFT relaxation tells the two apart. There Gd is trivalent, with its 4f electrons held in the core, so their levels are left out of the gap. Our DFT code has no PAW file of Eu, Gd or Yb with 4f in the core, so VASP calculated these cells. The undoped ones are our DFT code's.", "check_against_measurements": "This method missed its check: for six elements, differences between mean shifts were 0.32 V off, where 0.25 was allowed and predicting no change gives 0.44. That supports a large change's direction, and not its size. The other quantities are unchecked. Measured with Gd alone, in other stacks: about −0.35 V from a cap of unknown dose, though +0.11 V without the gate's silicon overlayer (Caraveo-Frescas et al., Applied Physics Letters, 2012). Measured with Y alone, in other stacks: −0.14 V for 0.1 nm of its oxide, and −0.22 V for 0.7 nm (Zheng et al., IEEE Transactions on Electron Devices, 2022).", "limits": "There is no silicon channel, gate metal or fixed charge, and the layer was put at the interface by hand. The potentials have no explicit long-range electrostatics. PET-MAD's energies favour large dipoles more than r²SCAN's do, so it probably exaggerates differences between layers. The slab's free faces can set its gap. The melt's height is fixed by an assumed volume for each oxide, which the added thickness mostly repeats.", "note": "This is one small glass. Its step scatters from glass to glass by 0.6 to 1.2 V, depending on the layer, so only the mean of many is a prediction. A state's shares are of its weight inside VASP's PAW spheres, and another division would give other shares.", "zero_of_the_shifts": "The blank only adds HfO₂ to HfO₂, which should shift nothing, yet its vacuum step lies 0.26 ± 0.05 V from that of the stack with no layer, for an unknown cause. So the zero of these shifts is unsure by about that much, and those from the blank were mostly more negative than the measured ones.", "threshold_shift_of_all_cells_V": {"mean": -0.5, "standard_error": 0.072, "cells": 128, "mean_from_the_stack_with_no_layer": -0.236}, "r2SCAN": {"vacuum_step_hafnia_less_silica_eV": 0.087, "slab_gap_eV": 3.859, "highest_filled_state_shares": {"Si": 0.0, "O": 0.92, "Hf": 0.08, "Y": 0.0, "Gd": 0.0}, "lowest_empty_state_shares": {"Si": 0.32, "O": 0.47, "Hf": 0.06, "Y": 0.06, "Gd": 0.09}, "threshold_shift_V": -1.615, "largest_force_left_eV_per_angstrom": 0.402, "dopants": {"Gd": {"effective_coordination_number": 5.01, "oxygen_bond_angstrom": 2.284, "share_of_its_oxygens_on_Si": 0.19, "share_of_its_oxygens_on_Hf": 0.69}, "Y": {"effective_coordination_number": 5.41, "oxygen_bond_angstrom": 2.283, "share_of_its_oxygens_on_Si": 0.3, "share_of_its_oxygens_on_Hf": 0.7}}, "Si_O_Si_bridges": 44, "oxygens_on_one_Si": 8, "O_O_bonds": 0}, "structure_from_the_learned_potentials": {"cell_angstrom": [10.5, 10.5, 29.0], "elements": "Si O O O O O O O O O Si O Si O O Si Si Si O O O O Si O O O O O Si O O Si O O O Si Si O O O O O O O O Si O Si O O Si Si Si O Si Si Si Si O O Si O O Si O O O Si O O Si O O O Hf Hf Hf O O Hf Hf O O O O Hf O O O Hf O O Hf O O O Hf O O Hf Hf Hf O Hf O O O O Hf O Hf O O O Hf Hf O O O O Hf O Hf O Hf O O O O Hf O O O O O O O Hf O O O O Hf Hf O O Y O O O O Gd O O O O Gd O Gd Y O Gd Y Y", "tags": "10111111100010110000100100100100111111000100100010111111100011001100011121121111111122221112121212122121122122222111212221212212122211211121122211111111111111111111", "positions_angstrom": [[6.712, 4.235, 11.138], [1.604, 3.578, 8.422], [8.999, 1.433, 9.692], [1.152, 2.17, 10.545], [7.424, 5.55, 11.728], [8.023, 9.582, 9.469], [7.498, 0.399, 11.64], [6.193, 4.534, 9.63], [5.488, 9.661, 10.452], [5.848, 6.997, 8.785], [1.526, 3.075, 6.889], [8.261, 9.441, 5.158], [8.55, 1.627, 11.255], [1.726, 1.472, 6.824], [0.802, 4.947, 10.514], [0.644, 6.516, 10.906], [8.939, 3.014, 5.804], [4.393, 4.19, 6.831], [9.164, 0.213, 7.281], [5.529, 4.785, 5.772], [3.358, 0.71, 10.102], [5.599, 0.946, 5.986], [9.341, 0.075, 5.663], [9.722, 6.763, 11.62], [7.541, 5.536, 7.342], [2.897, 3.779, 6.225], [5.37, 3.931, 12.01], [0.413, 10.182, 5.401], [8.28, 0.438, 8.601], [1.613, 6.992, 12.138], [4.138, 5.215, 8.064], [7.196, 8.347, 5.79], [3.477, 5.356, 13.015], [7.366, 8.124, 11.437], [0.997, 10.035, 10.212], [1.896, 0.759, 10.855], [1.573, 8.883, 9.193], [3.138, 8.008, 13.821], [1.435, 9.415, 7.641], [3.192, 10.084, 5.753], [8.231, 4.339, 5.1], [7.608, 2.946, 11.29], [5.116, 2.912, 7.527], [6.744, 0.899, 8.316], [8.393, 6.656, 9.499], [7.1, 5.345, 5.782], [7.702, 2.66, 6.827], [7.386, 6.855, 8.286], [3.139, 8.668, 9.591], [7.171, 6.848, 5.102], [1.631, 3.626, 10.035], [5.081, 5.68, 9.261], [4.016, 4.757, 11.646], [9.087, 5.892, 16.375], [4.186, 9.916, 9.543], [8.213, 6.81, 11.099], [7.068, 9.565, 10.786], [1.708, 10.411, 6.385], [7.702, 8.119, 7.319], [9.097, 1.572, 5.012], [8.251, 9.482, 14.106], [1.731, 6.046, 14.778], [4.488, 10.1, 7.982], [6.295, 1.896, 7.124], [0.858, 7.472, 9.594], [2.081, 0.509, 12.437], [5.653, 8.899, 5.808], [4.717, 10.113, 6.373], [10.487, 3.394, 6.315], [3.055, 3.745, 10.837], [2.482, 6.547, 13.493], [4.29, 5.995, 10.63], [4.566, 5.999, 23.988], [4.948, 0.742, 18.756], [8.156, 7.8, 20.099], [6.004, 9.502, 22.461], [8.596, 4.058, 16.839], [6.321, 9.239, 20.218], [0.714, 7.4, 18.12], [6.543, 0.762, 19.896], [1.768, 7.697, 19.82], [0.763, 8.474, 15.707], [6.629, 4.571, 17.619], [6.169, 6.289, 20.084], [2.124, 6.001, 23.937], [0.754, 2.501, 22.456], [9.816, 9.501, 23.988], [4.89, 0.752, 22.17], [0.919, 5.948, 20.378], [7.016, 4.493, 19.69], [4.607, 0.438, 14.59], [10.138, 7.751, 22.173], [1.322, 10.334, 16.653], [4.891, 7.75, 22.174], [1.175, 9.581, 20.191], [10.14, 4.252, 22.172], [4.599, 0.588, 16.849], [2.124, 2.502, 23.929], [3.396, 7.446, 18.798], [8.67, 4.25, 23.565], [6.007, 2.501, 22.466], [1.386, 3.066, 16.884], [9.816, 6.0, 23.988], [9.587, 7.726, 16.888], [8.209, 0.882, 18.911], [4.89, 4.25, 22.174], [2.165, 0.749, 21.974], [9.198, 9.384, 20.298], [0.755, 6.002, 22.462], [2.124, 9.505, 23.934], [3.418, 4.249, 23.562], [7.375, 2.504, 23.944], [7.418, 4.246, 21.981], [3.144, 9.433, 16.674], [10.246, 4.349, 19.78], [9.803, 2.151, 14.46], [7.417, 0.756, 21.981], [8.576, 3.553, 18.874], [7.417, 7.751, 21.98], [4.565, 9.5, 23.985], [3.418, 0.749, 23.559], [6.185, 2.713, 20.341], [6.004, 6.0, 22.464], [2.855, 4.454, 17.05], [3.419, 7.749, 23.563], [7.374, 9.504, 23.934], [5.892, 9.474, 16.786], [2.168, 4.252, 21.975], [1.117, 1.309, 18.096], [8.669, 7.75, 23.564], [9.818, 2.5, 23.985], [10.138, 0.75, 22.17], [8.745, 5.787, 20.049], [0.809, 0.511, 14.825], [4.565, 2.498, 23.988], [4.707, 6.82, 16.272], [7.883, 7.929, 18.119], [10.273, 0.48, 19.522], [7.375, 6.002, 23.936], [1.082, 3.116, 14.842], [8.491, 8.817, 15.582], [2.167, 7.75, 21.979], [0.755, 9.501, 22.46], [8.67, 0.75, 23.564], [0.19, 2.444, 20.33], [2.842, 1.587, 16.336], [2.398, 7.012, 16.63], [10.035, 9.886, 17.636], [9.609, 1.835, 12.432], [8.153, 3.376, 14.825], [9.688, 2.272, 16.513], [4.993, 8.704, 14.835], [9.473, 9.188, 13.133], [4.618, 3.226, 14.605], [0.203, 4.363, 17.846], [6.298, 1.686, 16.431], [2.9, 1.871, 14.159], [6.739, 9.135, 13.726], [5.485, 7.818, 18.31], [1.026, 9.208, 13.531], [8.276, 0.611, 14.587], [4.823, 4.577, 16.285], [7.983, 0.151, 16.861], [6.348, 1.971, 14.301]]}, "structure_after_r2SCAN": {"cell_angstrom": [10.5, 10.5, 29.0], "elements": "Si O O O O O O O O O Si O Si O O Si Si Si O O O O Si O O O O O Si O O Si O O O Si Si O O O O O O O O Si O Si O O Si Si Si O Si Si Si Si O O Si O O Si O O O Si O O Si O O O Hf Hf Hf O O Hf Hf O O O O Hf O O O Hf O O Hf O O O Hf O O Hf Hf Hf O Hf O O O O Hf O Hf O O O Hf Hf O O O O Hf O Hf O Hf O O O O Hf O O O O O O O Hf O O O O Hf Hf O O Y O O O O Gd O O O O Gd O Gd Y O Gd Y Y", "tags": "10111111100010110000100100100100111111000100100010111111100011001100011121121111111122221112121212122121122122222111212221212212122211211121122211111111111111111111", "positions_angstrom": [[6.61, 4.246, 11.189], [1.604, 3.578, 8.422], [8.954, 1.439, 9.713], [1.11, 2.133, 10.499], [7.466, 5.493, 11.761], [8.0, 9.564, 9.45], [7.379, 0.367, 11.567], [6.139, 4.56, 9.669], [5.421, 9.605, 10.393], [5.848, 6.997, 8.785], [1.526, 3.075, 6.889], [8.261, 9.441, 5.158], [8.394, 1.619, 11.253], [1.726, 1.472, 6.824], [0.437, 4.854, 10.329], [0.511, 6.433, 10.729], [8.939, 3.014, 5.804], [4.393, 4.19, 6.831], [9.164, 0.213, 7.281], [5.529, 4.785, 5.772], [3.25, 0.602, 10.18], [5.599, 0.946, 5.986], [9.341, 0.075, 5.663], [9.707, 6.902, 11.593], [7.541, 5.536, 7.342], [2.897, 3.779, 6.225], [5.244, 4.025, 12.062], [0.413, 10.182, 5.401], [8.28, 0.438, 8.601], [1.672, 6.686, 11.805], [4.138, 5.215, 8.064], [7.196, 8.347, 5.79], [3.592, 5.711, 13.152], [7.233, 8.062, 11.389], [0.883, 9.95, 10.15], [1.741, 0.67, 10.852], [1.507, 8.81, 9.152], [2.551, 8.223, 13.668], [1.435, 9.415, 7.641], [3.192, 10.084, 5.753], [8.231, 4.339, 5.1], [7.393, 2.885, 11.244], [5.116, 2.912, 7.527], [6.744, 0.899, 8.316], [8.369, 6.619, 9.512], [7.1, 5.345, 5.782], [7.702, 2.66, 6.827], [7.386, 6.855, 8.286], [3.076, 8.6, 9.539], [7.171, 6.848, 5.102], [1.492, 3.634, 10.048], [5.042, 5.705, 9.285], [3.892, 4.91, 11.775], [8.296, 5.914, 16.356], [4.107, 9.862, 9.531], [8.172, 6.799, 11.115], [6.991, 9.521, 10.742], [1.708, 10.411, 6.385], [7.702, 8.119, 7.319], [9.097, 1.572, 5.012], [7.608, 9.557, 14.031], [1.313, 6.103, 14.515], [4.488, 10.1, 7.982], [6.295, 1.896, 7.124], [0.759, 7.393, 9.424], [1.692, 0.427, 12.441], [5.653, 8.899, 5.808], [4.717, 10.113, 6.373], [10.487, 3.394, 6.315], [2.766, 3.957, 11.07], [2.23, 6.65, 13.355], [4.234, 6.023, 10.632], [3.556, 6.026, 23.915], [4.161, 0.728, 18.716], [7.255, 7.847, 20.08], [4.995, 9.529, 22.388], [7.79, 4.086, 16.82], [5.429, 9.269, 20.15], [-0.155, 7.396, 18.055], [5.752, 0.796, 19.849], [0.835, 7.708, 19.773], [0.051, 8.477, 15.7], [5.808, 4.59, 17.515], [5.222, 6.299, 19.989], [1.115, 6.028, 23.864], [-0.255, 2.528, 22.383], [8.807, 9.527, 23.915], [3.88, 0.778, 22.097], [-0.063, 6.006, 20.33], [6.107, 4.528, 19.627], [3.887, 0.452, 14.623], [9.129, 7.778, 22.1], [0.583, 10.328, 16.693], [3.881, 7.777, 22.102], [0.24, 9.579, 20.12], [9.131, 4.278, 22.099], [3.839, 0.625, 16.816], [1.115, 2.528, 23.856], [2.467, 7.427, 18.78], [7.661, 4.276, 23.492], [4.998, 2.527, 22.393], [0.61, 3.089, 16.928], [8.807, 6.027, 23.915], [8.746, 7.762, 16.869], [7.402, 0.947, 18.842], [3.88, 4.276, 22.101], [1.156, 0.775, 21.901], [8.266, 9.449, 20.261], [-0.254, 6.028, 22.389], [1.115, 9.531, 23.862], [2.408, 4.275, 23.489], [6.366, 2.53, 23.871], [6.408, 4.273, 21.908], [2.41, 9.505, 16.768], [9.332, 4.379, 19.754], [9.098, 2.22, 14.498], [6.408, 0.783, 21.908], [7.695, 3.608, 18.831], [6.407, 7.777, 21.907], [3.556, 9.527, 23.912], [2.409, 0.776, 23.487], [5.297, 2.726, 20.265], [4.995, 6.026, 22.391], [2.039, 4.557, 16.973], [2.41, 7.776, 23.49], [6.365, 9.531, 23.862], [5.168, 9.529, 16.743], [1.158, 4.279, 21.903], [0.32, 1.314, 18.086], [7.66, 7.777, 23.491], [8.809, 2.526, 23.912], [9.129, 0.777, 22.097], [7.795, 5.814, 20.015], [0.156, 0.541, 14.858], [3.556, 2.525, 23.915], [3.869, 6.902, 16.243], [7.105, 7.983, 18.082], [9.412, 0.514, 19.469], [6.366, 6.028, 23.864], [0.337, 3.182, 14.907], [7.69, 8.821, 15.498], [1.158, 7.777, 21.906], [-0.255, 9.528, 22.387], [7.661, 0.777, 23.492], [-0.727, 2.467, 20.271], [2.125, 1.686, 16.38], [1.57, 6.924, 16.604], [9.234, 9.907, 17.579], [9.393, 1.86, 12.474], [7.444, 3.397, 14.761], [8.949, 2.343, 16.527], [4.431, 8.741, 14.763], [8.893, 9.202, 13.163], [3.88, 3.229, 14.442], [-0.599, 4.388, 17.861], [5.568, 1.72, 16.369], [2.136, 1.915, 14.145], [6.104, 9.337, 13.505], [4.541, 7.924, 18.334], [0.434, 9.241, 13.599], [7.643, 0.67, 14.545], [4.021, 4.673, 16.123], [7.192, 0.164, 16.824], [5.619, 1.972, 14.251]]}, "run_times": ["melt and quench of 2 cells with the learned potential PET-MAD, 64 runs (164 atoms): 1,919 to 4,267 s each on 4 vCPUs (AMD EPYC, Intel Xeon).", "r²SCAN relaxation in VASP, 128 runs (164 atoms): 941 to 3,904 s each on 16 vCPUs (AMD EPYC, Intel Xeon).", "HSE06 single point in VASP, 4 runs (164 atoms): 1,253 to 2,311 s each on 16 vCPUs (AMD EPYC, Intel Xeon)."]}